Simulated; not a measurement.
{"formula": "Mn2Au5", "space_group": "C2/m", "property": "electric field gradients and quadrupole couplings", "method": {"name": "r²SCAN", "program": "dft", "known_error": "These runs use the DFT code's usual PAW data, as the ground state did."}, "notes": ["The gradients are for atoms at rest. Vzz is the tensor's principal value of largest size. A coupling is the size of eQVzz/h, for the isotope's tabulated quadrupole moment Q (Stone, IAEA, INDC(NDS)-0833, 2021). A site's number counts its element's sites in the structure's order.", "Spin–orbit coupling is left out, which can move the gradients at and beside Au. In our tests it moved some heavy elements' by next to nothing, and Bi's in Bi₂Se₃ by over half.", "The gradients are those of the magnetic state, whose order, uneven filling of the orbitals or slight distortion can give a site a gradient or an asymmetry that the structure's symmetry forbids. Where it makes a site's atoms differ, the largest is given. An NQR line leaves out the hyperfine field of that order, which would split it.", "The remaining notes are on the crystal's structure and ground state.", "r²SCAN can give a metal moments that are too large, or that the real one lacks, and can choose the wrong order."], "caution": "Some of these results are doubtful; see the notes after them.", "values": {"sites": {"Mn": {"Vzz_1e21_V_per_m2": -1.1, "asymmetry": 0.56, "isotope": "55Mn", "quadrupole_coupling_size_MHz": 8.81, "highest_NQR_line_MHz": 2.5}, "Au1": {"Vzz_1e21_V_per_m2": -9.74, "asymmetry": 0.29, "Vzz_axis": "at 89° to its shortest bond (to Mn)", "isotope": "197Au", "quadrupole_coupling_size_MHz": 129, "highest_NQR_line_MHz": 65.3}, "Au2": {"Vzz_1e21_V_per_m2": 6.61, "asymmetry": 0.56, "Vzz_axis": "along b", "isotope": "197Au", "quadrupole_coupling_size_MHz": 87.4, "highest_NQR_line_MHz": 45.9}, "Au3": {"Vzz_1e21_V_per_m2": 3.06, "asymmetry": 0.72, "Vzz_axis": "at 44° to its shortest bond (to Mn)", "isotope": "197Au", "quadrupole_coupling_size_MHz": 40.4, "highest_NQR_line_MHz": 21.9}}}, "structure": {"cell": {"a": 9.293, "b": 3.929, "c": 6.519, "beta": 97.79}, "sites": [["Mn", "4i", 0.4245, 0, 0.2837], ["Au", "2a", 0, 0, 0], ["Au", "4i", 0.1359, 0, 0.4287], ["Au", "4i", 0.2842, 0, 0.8543]], "relaxed_in": "r²SCAN", "starting_structure": "a measured one from the Crystallography Open Database"}, "ground_state": {"method": "r²SCAN", "program": "dft", "energy_above_hull_meV_per_atom": 7, "magnetic_order": "antiferromagnetic"}, "notes_on_the_results": {"notes": ["At Au3, a coarser mesh of k-points changes the gradient by 5%.", "By Löwdin's projections in the DFT code, Au1's d orbitals hold 9.75 electrons, and dxy + dx²−y² − (dxz + dyz)/2 − dz² is 0.00, with z along the axis of Vzz; Au2's d orbitals hold 9.73 electrons, and dxy + dx²−y² − (dxz + dyz)/2 − dz² is 0.00, with z along the axis of Vzz; Au3's d orbitals hold 9.74 electrons, and dxy + dx²−y² − (dxz + dyz)/2 − dz² is 0.00, with z along the axis of Vzz. These counts move charge from anions to cations, so they compare only between sites with like neighbours, and to about 0.03 electron. A positive imbalance makes Vzz more positive, but uneven p orbitals, which aren't counted, often outweigh it.", "The gradient at Au1, Au2 and Au3 is less sure than the known error says. Those of linear gold(I) were 11 to 38% too small, and those of square-planar gold(III) up to 1.9 mm/s off, most of all where the measured one is near zero.", "At Mn, a coarser mesh of k-points may change the gradient by up to a quarter, or by 0.04 × 10²¹ V/m² where it is small."]}, "run_times": {"this_property": ["r²SCAN single point with electric field gradients (7 atoms, 3,750 k-points, spin-polarised): 4.1 min on 16 vCPUs (Intel Xeon).", "r²SCAN single point with electric field gradients on a coarser k-mesh as a check (7 atoms, 1,600 k-points, spin-polarised): 2.5 min on 16 vCPUs (Intel Xeon).", "r²SCAN single point (7 atoms, 784 k-points, spin-polarised): 39 s on 16 vCPUs (AMD EPYC).", "Together these used 1.9 vCPU-hours."]}}